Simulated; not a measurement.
{"formula": "CaLaAgS3", "space_group": "Cmcm", "property": "elastic stiffness", "method": {"name": "r²SCAN, from the stresses under strains of about 1% with the atoms relaxed, at 0 K", "program": "dft", "known_error": "In our tests of r²SCAN on semiconductors and insulators without moments, the bulk modulus was typically 6% from the measured one (167 crystals), and the shear modulus 4%, mostly too high (57)."}, "notes": ["The constants are the independent ones, in Voigt's notation, with x along a and y in the plane of a and b.", "The first three moduli are a polycrystal's, as Hill's means of Reuss's and Voigt's bounds, and they give the sound speeds and the Debye temperature. The hydrostatic bulk modulus is a single crystal's, in the limit of zero pressure. The minimum conductivity is Cahill's estimate of what vibrations alone would carry in the same solid fully disordered, at high temperature, and isn't the crystal's.", "An elastically stable crystal can still have unstable vibrations.", "The remaining notes are on the crystal's structure and ground state.", "r²SCAN puts Cu's and Ag's filled d levels too high, so such a compound's gap is typically 0.6 to 1.1 eV too narrow, and can close."], "caution": "Some of these results are doubtful; see the notes after them.", "structure": {"cell": {"a": 4.048, "b": 12.993, "c": 10.908}, "sites": [["Ag", "4c", 0, 0.4826, 0.25], ["Ca", "4c", 0, 0.758, 0.25], ["La", "4a", 0, 0, 0], ["S", "4c", 0, 0.1014, 0.25], ["S", "8f", 0, 0.3555, 0.0776]], "relaxed_in": "r²SCAN", "starting_structure": "a calculated one from the Alexandria database"}, "values": {"bulk_modulus_GPa": 49.5, "shear_modulus_GPa": 14.8, "young_modulus_GPa": 40.3, "poisson_ratio": 0.36, "elastically_stable": true, "elastic_constants_GPa": {"C11": 118, "C12": 33.8, "C13": 26.7, "C22": 76.0, "C23": 30.1, "C33": 78.1, "C44": 1.8, "C55": 25.1, "C66": 24.8}, "density_g_per_cm3": 4.43, "hydrostatic_bulk_modulus_GPa": 48.7, "bulk_modulus_bounds_GPa": [48.7, 50.3], "shear_modulus_bounds_GPa": [7.1, 22.4], "universal_anisotropy_index": 11, "bulk_over_shear_modulus": 3.35, "young_moduli_along_x_y_z_GPa": [99.8, 59.3, 64.4], "linear_compressibilities_along_x_y_z_per_TPa": [4.35, 7.96, 8.25], "longitudinal_sound_speed_km_per_s": 3.95, "transverse_sound_speed_km_per_s": 1.82, "mean_sound_speed_km_per_s": 2.06, "debye_temperature_K": 212, "minimum_lattice_thermal_conductivity_W_per_m_K": 0.51}, "ground_state": {"method": "r²SCAN", "program": "dft", "energy_above_hull_meV_per_atom": 113, "magnetic_order": "none"}, "notes_on_the_results": {"notes": ["The crystal is so anisotropic that its polycrystal's shear modulus, and what follows from that, is only a rough guide."]}, "run_times": {"this_property": ["r²SCAN relaxation in a fixed cell for the elastic constants, 7 runs (12 atoms, 80 k-points): from 9 s (2 steps) to 22 s (5 steps) on 16 vCPUs (Intel Xeon), summing to 2.1 min."]}}